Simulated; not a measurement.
{"formula": "Ba3ThSe7", "space_group": "Imm2", "property": "relaxed structure and ground state", "method": {"name": "RPBE", "program": "dft", "in_general": "The crystal is relaxed with density functional theory in a plane-wave PAW code, using RPBE, a GGA functional, with spin. DFT starts from a learned potential's guess (PET-MAD or PET-OMat) where that lies near the starting structure, and from the starting structure too where the guess goes far. A few collinear magnetic orders are tried wherever a moment survives, and the relaxation keeps the starting symmetry unless such an order lowers it. All this is at 0 K, for perfectly ordered crystals, without zero-point energy, spin–orbit coupling, a Hubbard U or long-range dispersion forces."}, "notes": ["Thorium has no stable isotope, so this crystal is radioactive."], "structure": {"cell": {"a": 5.946, "b": 12.771, "c": 9.773}, "sites": [["Ba", "2a", 0, 0, 0], ["Ba", "4d", 0, 0.261, 0.2892], ["Th", "2b", 0, 0.5, 0.9061], ["Se", "2a", 0, 0, 0.3467], ["Se", "4c", 0.2976, 0, 0.6952], ["Se", "4d", 0, 0.2688, 0.9463], ["Se", "4d", 0, 0.4059, 0.6138]], "relaxed_in": "RPBE", "starting_structure": "a calculated one from the Materials Project", "before_relaxation": {"space_group": "Imm2", "cell": {"a": 5.867, "b": 12.618, "c": 9.625}, "sites": [["Ba", "2a", 0, 0, 0], ["Ba", "4d", 0, 0.2606, 0.2925], ["Th", "2b", 0, 0.5, 0.9085], ["Se", "2a", 0, 0, 0.35], ["Se", "4c", 0.2969, 0, 0.6985], ["Se", "4d", 0, 0.268, 0.9487], ["Se", "4d", 0, 0.4057, 0.614]]}}, "values": {"volume_Å3_per_atom": 33.73, "density_g_per_cm3": 5.36, "formation_energy_eV_per_atom": -1.595, "band_gap_eV": 1.09, "least_direct_gap_eV": 1.09, "magnetic_order": "none"}, "notes_on_the_results": {"notes": ["Relaxed Ba₃ThSe₇: space group Imm2, 11 atoms in the primitive cell, 33.73 Å³ per atom, 5.36 g/cm³", "Neighbours: Ba1 has 9 Se (5 at 3.39 and 4 at 3.47 Å). Ba2 has 9 Se at 3.35 to 4.04 Å. Th has 8 Se at 2.98 to 3.10 Å. Se1 has 2 Th at 3.03 Å (158° apart) and 3 Ba (2 at 3.38 and 1 at 3.39 Å). Se2 has 1 Se at 2.41 Å, 1 Th at 3.07 Å and 3 Ba (2 at 3.41 and 1 at 3.47 Å). Se3 has 1 Th at 2.98 Å and 4 Ba (1 at 3.35, 2 at 3.37 and 1 at 3.47 Å). Se4 has 1 Se at 2.40 Å, 1 Th at 3.10 Å and 5 Ba (2 at 3.39, 1 at 3.67 and 2 at 4.04 Å).", "Formation energy: −1.595 eV per atom, from bcc Ba (space group Im-3m), fcc Th (space group Fm-3m) and trigonal Se (space group P3_121).", "Magnetism: no moments survive from a start with parallel spins.", "Band gap (RPBE): 1.09 eV, direct, at a point near k = (0.5, 0, 0). The conduction bands are as low at the zone-boundary point k = (0.5, 0.5, 0), to within 0.01 eV. Here k is in the reciprocal axes of the conventional cell."]}, "run_times": {"this_calculation": ["RPBE single point, 2 runs (11 atoms): 11 s (32 k-points, spin-polarised) and 18 s (135 k-points) on 4 vCPUs (AMD EPYC).", "RPBE relaxation (11 atoms, 32 k-points, 6 steps): 15 s on 4 vCPUs (AMD EPYC).", "RPBE single point with band energies, 2 runs (11 atoms, 32 k-points): 13 s (bands at 28 k-points) and 20 s (bands at 57 k-points) on 4 vCPUs (AMD EPYC).", "Together these used 5.1 vCPU-minutes."]}}